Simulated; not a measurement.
{"material": "amorphous Si₅₆Mg₃₉Ti₅ oxide", "family": "silicate glasses and oxynitrides", "design": {"base": "Si", "second": "Ti", "second_percent": 5, "third": "Mg", "third_percent": 39, "fourth": null, "fourth_percent": 0, "nitrogen": 0}, "nominal_atomic_percent": {"Mg": 14.94, "O": 61.69, "Si": 21.46, "Ti": 1.92}, "method": "One cell of this glass, which learned potentials quenched from the melt and DFT then relaxed. One cell's values scatter about the glass's. Springs kept the hot anions from pairing. So fast a quench leaves more disorder than a real glass has, and the composition may really crystallise or unmix. VASP then calculated the cells in r²SCAN+rVV10 at one k-point, without spin. A cell counts as relaxed if no force is over 0.15 eV/Å. A learned potential proposes how the ions follow a strain or a field, and directions in which it slides are pinned. That can leave one cell's modulus a fifth too high. The moduli are Voigt's averages, an upper bound. Neighbours are counted within 1.32 times the cation's usual distance to its three nearest anions, and their means are over the cations. The mean bond length averages each kind of bond's median. The formation energy is from the elements' crystals and molecules, whose runs had their own cutoff and k-meshes, with no correction. The electrons' responses are plain r²SCAN's. The spectrum is of independent electrons on a finer mesh, with the empty bands raised by HSE06's shift. Tauc's line is fitted where α is 30,000 to 200,000 per cm, and no gap is given where it ends well below the cells' lowest transitions. The index is at 633 nm, from ε∞ in a finite field, with that spectrum's dispersion.", "check_against_measurements": {"summary": "Against measurements on dense films and bulk glasses of oxides and oxynitrides, this method's mean error, and its root-mean-square error in a change, were: density 1% low and 5% (45 cases); Young's modulus 18% low and 21% (29 cases); index 1% high and 3% (34 cases); dielectric constant κ 3% low and 37% (76 cases); Tauc gap 13% low and 23% (31 cases, and 1 with no value). Over amorphous materials of all sorts, they were 1% high and 2% for 50 bond lengths, and 1% high and 13% for 53 coordination numbers. No formation energy or thermal conductivity was compared.", "properties": {"density": {"bar": "met", "least_change_taken_as_resolved": "12%"}, "Young's modulus": {"bar": "missed, with an error in a change of 21% (23% among films), against a bar of 11% and 64% for predicting no change", "least_change_taken_as_resolved": "26%"}, "refractive index": {"bar": "missed, with an error in a change of 4.1% among films, against a bar of 3.5% and 19% for predicting no change", "least_change_taken_as_resolved": "7%"}, "dielectric constant κ": {"bar": "missed, with an error in a change of 37% (45% among films), against a bar of 15% and 90% for predicting no change", "least_change_taken_as_resolved": "57%"}, "Tauc gap": {"bar": "missed, with an error in a change of 23%, against a bar of 9% and 39% for predicting no change", "least_change_taken_as_resolved": "26%"}, "mean bond length": {"bar": "missed, with an error in a change of 2.7% among films, against a bar of 2% and 22% for predicting no change", "least_change_taken_as_resolved": "4%"}, "mean coordination number": {"bar": "missed, with an error in a change of 13% (15% among films), against a bar of 10% and 69% for predicting no change", "least_change_taken_as_resolved": "17%"}}}, "atoms_in_the_cell": {"Mg": 15, "O": 63, "Si": 22, "Ti": 2}, "density_g_per_cm3": 2.886, "youngs_modulus_gpa": 108.988, "mean_coordination": 4.385, "mean_bond_length_angstrom": 1.816, "formation_energy_ev_per_atom": -2.982, "static_dielectric_constant": 7.646, "refractive_index": 1.642, "tauc_gap_ev": 3.409, "bulk_modulus_gpa": 84.95, "shear_modulus_gpa": 42.369, "electronic_dielectric_constant": 2.65, "hse06_gap_between_levels_at_gamma_ev": 3.722, "failures": [], "structure_from_the_learned_potential": {"cubic_cell_side_angstrom": 10.657, "positions_angstrom": {"Mg": [[10.172, 1.133, 2.905], [0.889, 4.367, 6.95], [3.675, 5.972, 8.382], [1.666, 7.134, 10.265], [4.007, 4.073, 6.03], [1.311, 10.096, 9.603], [6.919, 6.314, 5.056], [1.253, 2.221, 0.245], [1.978, 3.067, 3.115], [9.311, 2.789, 8.48], [6.498, 7.313, 8.275], [9.988, 8.441, 0.329], [8.215, 6.086, 2.439], [3.114, 0.815, 5.934], [7.41, 0.229, 8.126]], "O": [[4.812, 3.815, 0.374], [6.347, 8.035, 0.822], [10.106, 4.767, 8.166], [2.804, 3.527, 9.415], [3.297, 0.317, 0.881], [4.311, 7.353, 2.749], [7.094, 9.015, 9.141], [1.952, 1.201, 9.092], [0.32, 5.145, 5.034], [4.61, 7.68, 7.936], [1.443, 1.017, 5.188], [9.562, 4.28, 2.442], [7.973, 6.11, 8.92], [7.242, 4.385, 7.015], [0.111, 0.468, 0.274], [0.551, 9.301, 6.746], [7.128, 10.202, 5.107], [3.567, 3.051, 4.306], [6.809, 7.215, 3.263], [6.838, 7.806, 6.333], [2.275, 3.709, 1.263], [8.789, 9.839, 6.965], [2.855, 9.732, 3.293], [0.073, 2.886, 4.124], [3.089, 5.854, 10.366], [5.946, 10.631, 0.199], [8.63, 1.076, 9.414], [9.693, 7.318, 7.528], [8.409, 9.833, 0.602], [10.212, 3.238, 10.495], [1.416, 8.858, 0.578], [9.235, 8.769, 4.545], [0.023, 9.83, 2.716], [1.359, 1.386, 2.233], [3.055, 9.599, 6.901], [2.685, 4.987, 7.032], [5.513, 9.598, 2.619], [10.193, 9.323, 9.178], [7.71, 1.847, 7.074], [4.796, 8.936, 4.983], [4.974, 5.725, 5.035], [4.546, 1.565, 9.447], [8.502, 3.278, 4.952], [1.963, 7.817, 8.436], [3.919, 9.73, 9.405], [2.59, 5.653, 3.836], [0.641, 7.382, 3.601], [10.599, 2.551, 6.844], [1.964, 7.31, 5.78], [10.363, 6.691, 10.069], [7.169, 4.517, 1.498], [8.593, 5.639, 4.303], [4.781, 4.916, 2.602], [7.75, 3.644, 9.622], [9.538, 0.752, 4.884], [8.782, 1.652, 1.442], [5.681, 2.527, 2.61], [5.594, 5.375, 8.685], [3.578, 2.257, 7.121], [9.322, 7.66, 2.014], [4.581, 0.744, 4.37], [5.906, 2.866, 5.301], [5.579, 10.035, 7.207]], "Si": [[7.046, 4.725, 8.657], [0.116, 1.809, 5.446], [5.677, 3.939, 1.722], [10.103, 8.387, 3.213], [4.193, 5.971, 3.646], [4.384, 9.891, 3.723], [1.35, 6.368, 4.612], [9.172, 0.608, 0.169], [7.372, 3.029, 6.081], [5.769, 7.996, 2.364], [9.572, 4.324, 4.173], [9.941, 8.9, 7.682], [8.73, 10.072, 5.332], [9.631, 6.178, 8.722], [6.13, 9.156, 5.87], [4.978, 2.323, 4.055], [1.876, 8.392, 6.949], [3.207, 2.136, 8.676], [4.305, 9.219, 7.933], [3.259, 4.307, 0.137], [6.924, 9.347, 0.036], [4.422, 0.278, 10.41]], "Ti": [[8.822, 3.469, 0.856], [1.787, 10.265, 1.878]]}}, "structure_relaxed_by_dft": {"cubic_cell_side_angstrom": 10.628, "positions_angstrom": {"Mg": [[10.131, 1.139, 2.912], [0.905, 4.329, 6.956], [3.707, 5.955, 8.351], [1.669, 7.101, 10.253], [4.0, 4.073, 6.004], [1.309, 9.986, 9.537], [6.925, 6.299, 5.052], [1.292, 2.2, 0.228], [1.961, 3.061, 3.117], [9.295, 2.771, 8.46], [6.481, 7.31, 8.256], [9.96, 8.402, 0.336], [8.194, 6.053, 2.435], [3.106, 0.818, 5.914], [7.362, 0.252, 8.124]], "O": [[4.789, 3.767, 0.351], [6.332, 8.022, 0.807], [10.07, 4.744, 8.13], [2.708, 3.404, 9.452], [3.259, 0.382, 0.847], [4.296, 7.332, 2.724], [7.066, 9.022, 9.114], [1.964, 1.084, 8.961], [0.335, 5.12, 5.048], [4.589, 7.659, 7.887], [1.44, 0.988, 5.154], [9.562, 4.267, 2.431], [7.955, 6.109, 8.901], [7.237, 4.383, 6.995], [0.156, 0.452, 0.25], [0.515, 9.322, 6.731], [7.081, 10.184, 5.059], [3.553, 3.054, 4.289], [6.795, 7.192, 3.255], [6.818, 7.794, 6.316], [2.258, 3.724, 1.295], [8.718, 9.818, 6.949], [2.83, 9.709, 3.253], [0.077, 2.872, 4.129], [3.076, 5.802, 10.281], [5.946, 0.015, 0.231], [8.614, 1.078, 9.391], [9.677, 7.296, 7.492], [8.402, 9.812, 0.62], [10.217, 3.208, 10.447], [1.407, 8.818, 0.59], [9.191, 8.741, 4.54], [10.627, 9.815, 2.705], [1.33, 1.4, 2.226], [3.046, 9.61, 6.89], [2.691, 4.966, 7.048], [5.501, 9.578, 2.614], [10.106, 9.293, 9.17], [7.69, 1.843, 7.058], [4.754, 8.904, 4.967], [4.981, 5.698, 5.014], [4.552, 1.541, 9.361], [8.478, 3.271, 4.929], [1.922, 7.941, 8.474], [3.971, 9.668, 9.419], [2.589, 5.656, 3.853], [0.646, 7.378, 3.626], [10.584, 2.522, 6.847], [1.944, 7.298, 5.825], [10.345, 6.657, 10.04], [7.156, 4.49, 1.496], [8.599, 5.634, 4.296], [4.759, 4.899, 2.567], [7.753, 3.642, 9.608], [9.499, 0.753, 4.882], [8.795, 1.654, 1.434], [5.664, 2.503, 2.593], [5.585, 5.363, 8.672], [3.565, 2.284, 7.069], [9.308, 7.62, 2.012], [4.552, 0.74, 4.362], [5.893, 2.858, 5.283], [5.561, 10.019, 7.182]], "Si": [[7.038, 4.716, 8.638], [0.121, 1.784, 5.444], [5.66, 3.911, 1.701], [10.071, 8.365, 3.216], [4.19, 5.951, 3.629], [4.353, 9.863, 3.704], [1.351, 6.362, 4.637], [9.182, 0.602, 0.162], [7.354, 3.024, 6.061], [5.759, 7.977, 2.35], [9.57, 4.311, 4.172], [9.876, 8.888, 7.664], [8.678, 10.047, 5.316], [9.61, 6.159, 8.69], [6.096, 9.136, 5.843], [4.961, 2.316, 4.041], [1.848, 8.428, 6.948], [3.184, 2.082, 8.615], [4.293, 9.203, 7.92], [3.234, 4.268, 0.137], [6.913, 9.349, 0.044], [4.423, 0.293, 10.382]], "Ti": [[8.839, 3.468, 0.849], [1.756, 10.256, 1.849]]}}, "run_times": ["melt and quench on the learned potential PET-MAD-S 1.6 (with VASP's single points, to correct its pressure), 6 runs (99 to 102 atoms): 2,831 to 6,957 s each on 4 vCPUs (AMD EPYC, Intel Xeon).", "r²SCAN+rVV10 relaxation in VASP, 6 runs (99 to 102 atoms): 307 to 803 s each on 16 vCPUs (AMD EPYC).", "r²SCAN response to a field in VASP, 4 runs (99 to 102 atoms): 865 to 1,199 s each on 16 vCPUs (AMD EPYC).", "r²SCAN+rVV10 force constants in VASP, 4 runs (99 to 102 atoms): 607 to 710 s each on 16 vCPUs (AMD EPYC).", "r²SCAN+rVV10 elastic constants in VASP, 6 runs (99 to 102 atoms): 629 to 2,179 s each on 16 vCPUs (AMD EPYC, Intel Xeon).", "HSE06 levels in VASP, 4 runs (99 to 102 atoms): 164 to 192 s each on 16 vCPUs (AMD EPYC, Intel Xeon).", "r²SCAN optical spectrum in VASP, 4 runs (99 to 102 atoms): 364 to 1,126 s each on 16 vCPUs (AMD EPYC, Intel Xeon).", "r²SCAN response to a field in VASP (again, by damped steps, as the Born charges had missed their sum rule) (102 atoms): 2,172 s on 16 vCPUs (AMD EPYC)."]}